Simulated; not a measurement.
{"formula": "RbC8", "space_group": "Fddd", "property": "formation and cohesive energy", "units": {"formation energy": "eV per atom", "cohesive energy": "eV per atom"}, "notes": ["These energies are for 0 K, without zero-point motion, and without spin–orbit coupling unless their method names it.", "The starting structure is a calculated one from the Alexandria database, with 18 atoms in the primitive cell.", "A method without structure_from relaxed the crystal itself. Its time sums all of its runs on this crystal, with any search of magnetic orders. A method with structure_from starts from that ground state, whose runs its time leaves out, and so does one with relaxed_again_from, which then relaxes the crystal by its own method. Runs on elements and free atoms, which many crystals share, are mostly left out too. Machines differ, so like runs' times can differ severalfold. K-points are counted before symmetry."], "calculated": {"the local density approximation": [{"method": "LDA", "program": "our DFT code", "notes": ["Its PAW files were made for PBE, and in tests two programs' LDA formation energies typically differed by 0.01 eV per atom, and by 0.02 in oxides."], "values": {"formation energy": -0.077}, "vCPU_hours": 0.13, "longest_run": "Our DFT code, LDA single point (18 atoms, 400 k-points): 11 s on 4 vCPUs (AMD EPYC)"}], "GGAs": [{"method": "BLYP", "program": "our DFT code", "values": {"formation energy": -0.021}, "vCPU_hours": 0.34, "longest_run": "Our DFT code, BLYP relaxation (18 atoms, 351 k-points, 6 steps): 27 s on 16 vCPUs (AMD EPYC)"}, {"method": "PBE", "program": "our DFT code", "values": {"formation energy": -0.037}, "vCPU_hours": 0.31, "longest_run": "Our DFT code, PBE single point with band energies (18 atoms, 225 k-points, bands at 176 k-points): 42 s on 16 vCPUs (AMD EPYC)"}, {"method": "PBEsol", "program": "our DFT code", "values": {"formation energy": -0.061}, "vCPU_hours": 0.17, "longest_run": "Our DFT code, PBEsol single point (18 atoms, 400 k-points): 13 s on 4 vCPUs (AMD EPYC)"}, {"method": "revPBE", "program": "our DFT code", "values": {"formation energy": -0.014}, "vCPU_hours": 0.29, "longest_run": "Our DFT code, revPBE single point with band energies (18 atoms, 225 k-points, bands at 176 k-points): 32 s on 16 vCPUs (Intel Xeon)"}, {"method": "RPBE", "program": "our DFT code", "values": {"formation energy": -0.01}, "vCPU_hours": 0.21, "longest_run": "Our DFT code, RPBE relaxation (18 atoms, 243 k-points, 9 steps): 11 s on 16 vCPUs (Intel Xeon)"}], "GGAs with dispersion forces": [{"method": "BEEF-vdW", "program": "VASP 6.6.1", "values": {"formation energy": -0.031}}, {"method": "optB86b-vdW", "program": "VASP 6.6.1", "values": {"formation energy": -0.047}}, {"method": "optB88-vdW", "program": "VASP 6.6.1", "values": {"formation energy": -0.047}}, {"method": "PBE+D3", "program": "our DFT code", "values": {"formation energy": -0.023}, "vCPU_hours": 0.17, "longest_run": "Our DFT code, PBE+D3 single point (18 atoms, 400 k-points): 13 s on 4 vCPUs (AMD EPYC)"}, {"method": "rev-vdW-DF2", "program": "VASP 6.6.1", "values": {"formation energy": -0.046}}, {"method": "revPBE+D3", "program": "our DFT code", "values": {"formation energy": 0.005}, "vCPU_hours": 0.14, "longest_run": "Our DFT code, revPBE+D3 single point (18 atoms, 400 k-points): 12 s on 4 vCPUs (AMD EPYC)"}, {"method": "rVV10", "program": "VASP 6.6.1", "values": {"formation energy": -0.033}}, {"method": "vdW-DF-cx", "program": "VASP 6.6.1", "values": {"formation energy": -0.049}}, {"method": "vdW-DF2", "program": "VASP 6.6.1", "values": {"formation energy": -0.033}}, {"method": "vdW-DF3-opt2", "program": "VASP 6.6.1", "values": {"formation energy": -0.048}}], "meta-GGAs": [{"method": "LAK", "program": "VASP 6.6.1", "values": {"formation energy": -0.05}}, {"method": "MS2", "program": "VASP 6.6.1", "values": {"formation energy": -0.031}}, {"method": "revTPSS", "program": "VASP 6.6.1", "notes": ["In our tests this functional took one or more elements, which it isn't run on, to energies that seem too low by over 0.1 eV per atom. A compound could do the same."], "values": {"formation energy": -0.037}}, {"method": "r²SCAN", "program": "our DFT code", "values": {"formation energy": -0.059, "cohesive energy": 6.91}, "vCPU_hours": 0.25, "longest_run": "Our DFT code, r²SCAN single point with band energies (18 atoms, 225 k-points, bands at 176 k-points): 19 s on 16 vCPUs (Intel Xeon)"}, {"method": "r²SCAN", "program": "VASP 6.6.1", "values": {"formation energy": -0.058, "cohesive energy": 6.91}}, {"method": "r²SCAN+D3", "program": "our DFT code", "values": {"formation energy": -0.044}, "vCPU_hours": 0.21, "longest_run": "Our DFT code, r²SCAN+D3 relaxation (18 atoms, 243 k-points, 7 steps): 12 s on 16 vCPUs (AMD EPYC)"}, {"method": "r²SCAN+D4", "program": "our DFT code", "values": {"formation energy": -0.036}, "vCPU_hours": 0.24, "longest_run": "Our DFT code, r²SCAN+D4 single point with band energies (18 atoms, 225 k-points, bands at 176 k-points): 22 s on 16 vCPUs (Intel Xeon)"}, {"method": "r²SCAN+rVV10", "program": "our DFT code", "values": {"formation energy": -0.056, "cohesive energy": 7.0}, "vCPU_hours": 0.27, "longest_run": "Our DFT code, r²SCAN+rVV10 relaxation (18 atoms, 243 k-points, 7 steps): 17 s on 16 vCPUs (Intel Xeon)"}], "hybrid functionals": [{"method": "B3LYP", "program": "our DFT code", "values": {"formation energy": -0.023}, "vCPU_hours": 1.4, "longest_run": "Our DFT code, B3LYP relaxation (18 atoms, 75 k-points, 5 steps): 4.3 min on 16 vCPUs (Intel Xeon)"}, {"method": "HSE06", "program": "our DFT code", "values": {"formation energy": -0.034}, "vCPU_hours": 1.1, "longest_run": "Our DFT code, HSE06 relaxation (18 atoms, 75 k-points, 5 steps): 3.2 min on 16 vCPUs (Intel Xeon)"}, {"method": "HSE06+D3", "program": "our DFT code", "values": {"formation energy": -0.031}, "vCPU_hours": 0.92, "longest_run": "Our DFT code, HSE06+D3 relaxation (18 atoms, 75 k-points, 5 steps): 2.4 min on 16 vCPUs (AMD EPYC)"}, {"method": "HSEsol", "program": "our DFT code", "values": {"formation energy": -0.051}, "vCPU_hours": 1.3, "longest_run": "Our DFT code, HSEsol relaxation (18 atoms, 75 k-points, 5 steps): 4.3 min on 16 vCPUs (Intel Xeon)"}, {"method": "PBE0", "program": "our DFT code", "values": {"formation energy": -0.032}, "vCPU_hours": 1.1, "longest_run": "Our DFT code, PBE0 relaxation (18 atoms, 75 k-points, 5 steps): 3.3 min on 16 vCPUs (AMD EPYC)"}, {"method": "r²SCAN0", "program": "our DFT code", "values": {"formation energy": -0.046}, "vCPU_hours": 1.4, "longest_run": "Our DFT code, r²SCAN0 relaxation (18 atoms, 75 k-points, 5 steps): 4.3 min on 16 vCPUs (Intel Xeon)"}, {"method": "r²SCANh", "program": "our DFT code", "values": {"formation energy": -0.053}, "vCPU_hours": 1.6, "longest_run": "Our DFT code, r²SCANh relaxation (18 atoms, 75 k-points, 7 steps): 5.4 min on 16 vCPUs (Intel Xeon)"}]}, "without_a_value": [{"methods": ["SCAN in VASP"], "why": "Our set-up doesn't run it."}, {"methods": ["AM05 in VASP"], "why": "It ran, and gave no value of this that we count. Its report says: Elemental C couldn't be calculated in AM05, so there is no formation energy."}, {"methods": ["OFR2 in VASP"], "why": "Our set-up doesn't run it."}]}